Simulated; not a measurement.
{"formula": "ZnGeF6", "space_group": "P-31c", "property": "Bader charges", "method": {"name": "r²SCAN, with Bader's analysis of the density", "program": "our DFT code", "known_error": "In our tests on over 100 crystals, our DFT code's and VASP's mean charges of an element differed by 0.01 e in the median, and by about 0.3 e at most, in perchlorates, where our DFT code's match a calculation with all the electrons."}, "notes": ["A Bader charge is not an oxidation state: in a salt it's usually smaller, and in an alloy it also counts how the atoms share the space.", "Our own script averages the atoms' charges, and gives any maximum of the density on a bond between two like atoms of a non-metal or metalloid to those atoms.", "The remaining notes are on the crystal's structure and ground state.", "The gap of a halide in r²SCAN is typically 25 to 35% too narrow, by our tests."], "caution": "The crystal's structure or ground state is in some doubt; see the notes after the results.", "structure": {"cell": {"a": 4.846, "c": 9.027}, "sites": [["Zn", "2c", "1/3", "2/3", 0.25], ["Ge", "2b", 0, 0, 0], ["F", "12i", 0.0189, 0.3124, 0.1157]], "relaxed_in": "r²SCAN", "starting_structure": "a calculated one from the Alexandria database"}, "values": {"mean_charges_e": {"Zn": 1.58, "Ge": 2.82, "F": -0.73}, "mean_basin_volumes_Å3": {"Zn": 8.6, "Ge": 5.4, "F": 12.9}}, "ground_state": {"method": "r²SCAN", "program": "our DFT code", "energy_above_hull_meV_per_atom": 10, "magnetic_order": "none"}, "notes_on_the_results": {"notes": ["The remaining notes are on the crystal's structure and ground state.", "The crystal lies 10 meV per atom above another structure of this formula, one built by analogy with a form of ZnSnF₆, in space group R-3."]}, "run_times": {"this_property": ["Our DFT code, r²SCAN single point with Bader charges (16 atoms, 256 k-points): 17 s on 4 vCPUs (AMD EPYC)."]}}